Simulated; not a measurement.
{"formula": "LaTaO4", "space_group": "P2_1/c", "property": "dielectric response", "method": {"name": "r²SCAN perturbation theory, at 0 K", "program": "dft", "known_error": "In our tests against measurements, in r²SCAN, electronic permittivities under 5, in transition metals' compounds, were typically 10% off (4 crystals), and static ones over 40 were from 6 to 130% too high, the largest worst (8, mostly measured at room temperature)."}, "notes": ["The indices and the reflectance, at normal incidence, hold well below the gap and above the vibrations, and the polarisability is by Clausius and Mossotti's relation. A single permittivity is a mean over directions, and the single index and the reflectance follow from the mean electronic permittivity. The principal indices are listed lowest first, and the birefringence is their spread.", "Tensors have x along a and y in the plane of a and b, and a Born tensor is that of the atom at its site's listed position, with a row for each direction of the field. An element's sites are numbered in the structure's order.", "The listed frequencies are harmonic, at Γ and transverse, with each degenerate set given once. Stability away from Γ wasn't calculated.", "The values leave out spin–orbit coupling.", "The remaining notes are on the crystal's structure and ground state.", "In a wide-gap oxide of Ti, V, Nb, Ta, Mo or W, the gap in r²SCAN is typically 0 to 15% below the measured edge of absorption, by our tests."], "structure": {"cell": {"a": 7.67, "b": 5.576, "c": 7.82, "beta": 101.42}, "sites": [["La", "4e", 0.1553, 0.2274, 0.4028], ["Ta", "4e", 0.3329, 0.7346, 0.1978], ["O", "4e", 0.1183, 0.5172, 0.1687], ["O", "4e", 0.165, -0.0099, 0.1368], ["O", "4e", 0.332, 0.6663, 0.948], ["O", "4e", 0.4473, 0.0833, 0.7894]], "relaxed_in": "r²SCAN", "starting_structure": "a measured one from the Crystallography Open Database"}, "values": {"static_permittivity": 63.2, "electronic_permittivity": 4.73, "ionic_permittivity": 58.5, "refractive_index": 2.17, "principal_refractive_indices": [2.141, 2.189, 2.192], "birefringence": 0.051, "reflectance_below_the_gap": 0.137, "electronic_polarisability_Å3_per_formula_unit": 10.8, "static_permittivity_tensor": [[35.0, 0, -8.1], [0, 27.6, 0], [-8.1, 0, 127]], "electronic_permittivity_tensor": [[4.59, 0, 0.01], [0, 4.79, 0], [0.01, 0, 4.8]], "born_charges_e": [{"site": "La", "mean": 4.32, "tensor": [[4.07, 0.34, -0.11], [0.02, 4.59, 0.07], [-0.09, -0.04, 4.31]]}, {"site": "Ta", "mean": 7.17, "tensor": [[6.9, -0.33, 0.09], [0.45, 7.0, -0.06], [0.06, 0.84, 7.6]]}, {"site": "O1", "mean": -2.88, "tensor": [[-3.47, -0.38, -0.27], [-0.48, -2.89, 0.18], [-0.2, 0.16, -2.3]]}, {"site": "O2", "mean": -2.73, "tensor": [[-2.39, 0.93, -0.16], [0.99, -3.29, 0.56], [-0.17, 0.52, -2.52]]}, {"site": "O3", "mean": -2.97, "tensor": [[-1.54, -0.39, 0.8], [-0.29, -1.95, -0.23], [0.73, 0.09, -5.41]]}, {"site": "O4", "mean": -2.9, "tensor": [[-3.57, -1.67, -0.35], [-1.63, -3.46, -0.72], [-0.33, -0.68, -1.68]]}], "infrared_active_frequencies_cm-1": [64, 75, 116, 127, 130, 154, 164, 185, 191, 195, 211, 248, 270, 271, 278, 287, 290, 297, 314, 329, 360, 385, 424, 442, 463, 499, 548, 554, 579, 627, 640, 820, 831], "permittivity_that_each_adds": [30.2, 0.0, 5.26, 0.6, 1.62, 5.7, 0.54, 0.1, 0.27, 2.69, 0.31, 0.32, 1.16, 0.63, 1.16, 0.63, 1.82, 2.23, 0.0, 1.35, 0.03, 0.12, 0.42, 0.02, 0.52, 0.08, 0.31, 0.09, 0.16, 0.04, 0.11, 0.02, 0.01], "other_optical_frequencies_cm-1": [29, 55, 94, 94, 114, 115, 123, 124, 151, 153, 175, 190, 194, 221, 253, 270, 270, 309, 321, 338, 354, 361, 375, 399, 423, 433, 444, 486, 503, 536, 551, 604, 615, 616, 726, 866], "highest_polar_longitudinal_frequency_cm-1": 839}, "measured": ["The measured static permittivity is 21.2, at room temperature, by infrared reflectivity, on a polycrystal (Dias et al., Journal of Alloys and Compounds, 2017).", "The measured electronic permittivity is 4.63, at room temperature, by infrared reflectivity, on a polycrystal (Dias et al., Journal of Alloys and Compounds, 2017).", "A static permittivity can change greatly with temperature where a phonon is soft.", "Measured: highest zone-centre phonon 832 cm⁻¹ (polycrystal, 97.5% dense, infrared reflectivity fit)."], "ground_state": {"method": "r²SCAN", "program": "dft", "energy_above_hull_meV_per_atom": 0, "magnetic_order": "none"}, "notes_on_the_results": {"notes": ["Of the 58.5 that the ions add to the mean permittivity, 30.2 comes from the vibration at 64 cm⁻¹ (kinetic energy 55% Ta, 28% La and 17% O), 5.70 from that at 154 cm⁻¹ (37% O, 37% Ta and 27% La) and 5.26 from that at 116 cm⁻¹ (56% La, 30% O and 14% Ta). The polar vibrations' mean frequency, weighted by what each adds and taken over inverse squares, is 84 cm⁻¹.", "The lowest optical vibration's kinetic energy is 94% Ta, and the highest one's 100% O.", "The structure's symmetry forbids piezoelectricity."]}, "run_times": {"this_property": ["r²SCAN DFPT Γ-point phonons, permittivity and Born charges with their ground state (24 atoms, 32 k-points, 256-point k-mesh for the field's response in a reduced basis): 8.4 min on 16 vCPUs (AMD EPYC)."]}}